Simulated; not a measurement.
{"material": "amorphous SiO₂/largely crystalline HfO₂ with an oxide layer of 50% Dy and 50% Lu", "family": "dipole layers between amorphous silica and largely crystalline hafnia", "design": {"dopant": "Lu", "codopant": "Dy", "share": 50}, "added_cations_1e14_per_cm2": {"Dy": 3.63, "Lu": 3.63}, "method": "Learned potentials made this structure. NEP89 quenched the two films, and PET-MAD relaxed them, and then, with every mass set to 25 u, melted the middle of the stack at 5000 K, held it at 3200 K for 4.5 ps, cooled it to 1400 K in 9 ps and then to 100 K, and relaxed it. r²SCAN in our DFT code at 500 eV (PAW, Γ point, dipole correction) then relaxed it for up to 12 steps, towards 0.12 eV/Å. Atoms tagged 0 stayed where the potentials put them, and those tagged 2 moved as one body. The undoped stacks' and crystalline oxides' values were calculated beforehand in our DFT code, with the same PAW files. A threshold shift is the vacuum step of a blank, which is the same stack with a layer of HfO₂, less this stack's. The learned potential is poor for open 4f shells, so it melted Y in place of Dy, and only the DFT relaxation tells the two apart. There Dy is trivalent, with its 4f electrons held in the core, so their levels are left out of the gap.", "check_against_measurements": "This method missed its check: for six elements, differences between mean shifts were 0.32 V off, where 0.25 was allowed and predicting no change gives 0.44. That supports a large change's direction, and not its size. The other quantities are unchecked. Measured with Dy alone, in other stacks: about −0.25 V from a 1 nm cap, of which an unknown share reached the interface (Van Elshocht et al., Journal of Vacuum Science and Technology B 27, 209, 2009). No measured shift was compared for Lu.", "limits": "There is no silicon channel, gate metal or fixed charge, and the layer was put at the interface by hand. The potentials have no explicit long-range electrostatics. PET-MAD's energies favour large dipoles more than r²SCAN's do, so it probably exaggerates differences between layers. The slab's free faces can set its gap. The melt's height is fixed by an assumed volume for each oxide, which the added thickness mostly repeats.", "note": "This is one small glass. Its step scatters from glass to glass by 0.6 to 1.2 V, depending on the layer, so only the mean of many is a prediction. A state's shares are as our DFT code divides it among the atoms, and another division would give other shares.", "caution": "Some of these results are doubtful; see the notes after them.", "zero_of_the_shifts": "The blank only adds HfO₂ to HfO₂, which should shift nothing, yet its vacuum step lies 0.26 ± 0.05 V from that of the stack with no layer, for an unknown cause. So the zero of these shifts is unsure by about that much, and those from the blank were mostly more negative than the measured ones.", "threshold_shift_of_all_cells_V": {"mean": -0.386, "standard_error": 0.072, "cells": 128, "mean_from_the_stack_with_no_layer": -0.121}, "r2SCAN": {"vacuum_step_hafnia_less_silica_eV": -2.337, "slab_gap_eV": 3.423, "highest_filled_state_shares": {"Si": 0.03, "O": 0.94, "Hf": 0.01, "Lu": 0.0, "Dy": 0.02}, "lowest_empty_state_shares": {"Si": 0.0, "O": 0.4, "Hf": 0.59, "Lu": 0.0, "Dy": 0.0}, "threshold_shift_V": 0.857, "largest_force_left_eV_per_angstrom": 0.112, "dopants": {"Dy": {"effective_coordination_number": 4.82, "oxygen_bond_angstrom": 2.216, "share_of_its_oxygens_on_Si": 0.44, "share_of_its_oxygens_on_Hf": 0.5}, "Lu": {"effective_coordination_number": 5.38, "oxygen_bond_angstrom": 2.22, "share_of_its_oxygens_on_Si": 0.33, "share_of_its_oxygens_on_Hf": 0.67}}, "Si_O_Si_bridges": 40, "oxygens_on_one_Si": 16, "O_O_bonds": 0}, "structure_from_the_learned_potentials": {"cell_angstrom": [10.5, 10.5, 29.0], "elements": "Si O Si O O O O O O Si O O Si O O O Si O O O Si O O O Si O O O O O Si O Si Si Si Si Si Si O O O O O Si Si O O O Si O O Si O Si Si O O Si O Si O O O O Si O O O O O Si O O Hf O O O O O O O O Hf Hf O Hf O O Hf O O O O O O O O O Hf Hf Hf Hf Hf Hf Hf O Hf O O O O O Hf Hf Hf Hf O O O Hf O O O Hf O O O Hf O O O O O Hf Hf O O O O Hf O Hf O O Lu O O O O Dy Lu Lu O Dy O O Dy O O Dy O O O Lu", "tags": "00101001100001000111111100000101000011100011011011010110011001000110111021122122111211212121211222121211122111121121221122221122221212211212122111111111111111111111", "positions_angstrom": [[4.132, 8.754, 5.971], [2.688, 8.373, 5.27], [7.55, 6.857, 16.551], [7.721, 10.191, 6.333], [1.641, 7.785, 12.587], [3.812, 10.216, 6.579], [1.936, 1.716, 6.09], [3.701, 3.366, 9.981], [2.029, 8.839, 15.113], [5.612, 3.394, 6.683], [0.353, 2.418, 8.18], [10.269, 0.332, 6.686], [8.254, 7.881, 8.507], [9.284, 2.952, 10.336], [8.756, 3.938, 7.942], [3.432, 5.638, 8.39], [9.342, 2.672, 8.773], [2.099, 1.285, 10.833], [1.671, 5.166, 12.57], [6.147, 3.366, 10.864], [1.177, 8.86, 13.683], [5.404, 5.622, 9.925], [7.506, 1.375, 11.702], [1.475, 6.441, 10.169], [0.407, 1.832, 6.641], [3.043, 1.366, 8.359], [9.001, 9.326, 8.49], [4.945, 4.82, 6.26], [0.233, 7.231, 5.591], [7.217, 6.402, 12.515], [9.237, 6.753, 6.03], [3.665, 7.696, 9.841], [8.638, 3.799, 6.315], [2.546, 6.866, 9.014], [3.883, 5.871, 6.835], [1.753, 7.31, 6.117], [1.077, 6.456, 11.767], [5.525, 1.357, 14.424], [4.808, 1.119, 10.55], [9.83, 2.774, 5.814], [2.514, 5.866, 5.939], [5.71, 3.415, 8.288], [8.739, 3.428, 12.919], [1.281, 1.249, 12.257], [7.04, 8.724, 6.113], [3.618, 1.072, 17.651], [10.002, 6.412, 11.975], [8.46, 1.379, 8.295], [5.186, 4.042, 9.716], [10.064, 1.238, 12.156], [4.424, 7.41, 6.859], [7.419, 7.677, 11.471], [5.634, 8.903, 5.309], [4.779, 6.921, 10.764], [8.869, 2.357, 11.768], [9.16, 6.843, 7.652], [8.917, 5.226, 5.602], [3.385, 1.758, 9.92], [8.094, 8.897, 12.235], [3.354, 1.25, 6.791], [6.888, 8.104, 7.635], [8.113, 7.35, 10.009], [7.098, 3.296, 6.018], [4.581, 2.198, 6.279], [8.854, 0.055, 7.445], [1.765, 2.494, 13.107], [5.283, 2.018, 12.972], [1.863, 7.658, 7.736], [5.899, 8.057, 11.008], [7.436, 5.826, 15.329], [5.926, 1.891, 11.481], [8.114, 7.74, 5.367], [9.222, 1.575, 23.676], [5.402, 2.07, 17.48], [0.059, 5.551, 19.199], [6.413, 1.573, 23.726], [9.223, 5.078, 23.674], [8.947, 6.67, 17.447], [1.483, 3.324, 21.915], [3.978, 8.574, 23.677], [6.381, 6.935, 17.701], [2.377, 5.032, 20.117], [9.014, 6.869, 19.608], [0.017, 10.322, 23.303], [1.72, 1.792, 15.664], [0.218, 10.354, 19.495], [3.973, 1.58, 23.672], [6.703, 3.218, 18.5], [7.85, 1.575, 22.203], [0.098, 8.231, 19.576], [4.014, 6.823, 21.718], [5.621, 2.524, 15.55], [9.229, 8.576, 23.677], [5.471, 5.311, 20.181], [2.59, 8.719, 20.016], [3.97, 5.078, 23.678], [6.412, 5.073, 23.728], [4.008, 3.331, 21.717], [5.46, 3.416, 20.057], [5.267, 6.824, 23.303], [3.811, 10.31, 19.314], [2.602, 5.076, 22.201], [2.103, 3.228, 19.235], [0.025, 5.179, 17.081], [5.221, 7.03, 19.328], [6.733, 3.325, 21.914], [0.02, 6.824, 23.299], [4.046, 3.348, 18.654], [7.813, 8.395, 16.03], [5.349, 1.191, 19.675], [7.913, 1.529, 20.169], [9.259, 3.323, 21.72], [1.738, 6.883, 19.281], [2.659, 0.13, 16.119], [7.85, 5.075, 22.203], [1.889, 4.166, 14.189], [9.262, 10.323, 21.719], [1.163, 5.075, 23.724], [8.065, 5.171, 20.121], [7.097, 10.358, 19.385], [1.163, 1.574, 23.73], [6.419, 8.576, 23.729], [6.736, 10.324, 21.911], [5.262, 3.325, 23.301], [4.316, 0.364, 14.944], [10.15, 8.696, 14.24], [6.738, 6.826, 21.916], [5.27, 10.323, 23.301], [1.486, 10.325, 21.915], [4.013, 10.321, 21.72], [1.463, 3.836, 17.482], [9.263, 6.826, 21.717], [5.399, 9.056, 19.588], [2.605, 8.576, 22.203], [2.599, 1.575, 22.204], [9.056, 10.241, 18.474], [9.259, 3.658, 17.325], [1.489, 6.826, 21.909], [9.464, 0.38, 15.58], [0.013, 3.323, 23.303], [2.532, 1.343, 20.09], [7.854, 8.575, 22.204], [1.17, 8.573, 23.726], [7.82, 8.469, 20.066], [8.69, 10.306, 13.554], [1.458, 10.339, 13.043], [6.472, 0.332, 17.508], [0.199, 1.998, 19.182], [0.224, 4.928, 15.056], [5.361, 5.89, 13.882], [3.181, 7.185, 16.216], [8.824, 3.306, 19.391], [4.97, 7.553, 15.104], [5.79, 9.335, 15.935], [3.582, 6.678, 18.352], [1.224, 6.936, 17.276], [10.434, 1.848, 16.812], [6.76, 0.304, 14.415], [3.82, 9.146, 17.207], [8.944, 5.476, 13.507], [1.044, 10.274, 17.637], [3.378, 5.223, 14.974], [4.263, 6.327, 12.156], [9.869, 9.068, 16.456]]}, "structure_after_r2SCAN": {"cell_angstrom": [10.5, 10.5, 29.0], "elements": "Si O Si O O O O O O Si O O Si O O O Si O O O Si O O O Si O O O O O Si O Si Si Si Si Si Si O O O O O Si Si O O O Si O O Si O Si Si O O Si O Si O O O O Si O O O O O Si O O Hf O O O O O O O O Hf Hf O Hf O O Hf O O O O O O O O O Hf Hf Hf Hf Hf Hf Hf O Hf O O O O O Hf Hf Hf Hf O O O Hf O O O Hf O O O Hf O O O O O Hf Hf O O O O Hf O Hf O O Lu O O O O Dy Lu Lu O Dy O O Dy O O Dy O O O Lu", "tags": "00101001100001000111111100000101000011100011011011010110011001000110111021122122111211212121211222121211122111121121221122221122221212211212122111111111111111111111", "positions_angstrom": [[4.132, 8.754, 5.971], [2.688, 8.373, 5.27], [7.723, 6.813, 16.326], [7.721, 10.191, 6.333], [1.735, 7.68, 12.415], [3.812, 10.216, 6.579], [1.936, 1.716, 6.09], [3.755, 3.321, 10.044], [2.331, 8.747, 14.873], [5.612, 3.394, 6.683], [0.353, 2.418, 8.18], [10.269, 0.332, 6.686], [8.254, 7.881, 8.507], [9.342, 2.963, 10.337], [8.756, 3.938, 7.942], [3.432, 5.638, 8.39], [9.342, 2.672, 8.773], [2.206, 1.137, 10.76], [1.854, 5.055, 12.43], [6.256, 3.326, 10.77], [1.345, 8.729, 13.547], [5.407, 5.605, 9.922], [7.573, 1.218, 11.431], [1.451, 6.358, 10.085], [0.407, 1.832, 6.641], [3.043, 1.366, 8.359], [9.001, 9.326, 8.49], [4.945, 4.82, 6.26], [0.233, 7.231, 5.591], [7.262, 6.17, 12.378], [9.237, 6.753, 6.03], [3.653, 7.667, 9.889], [8.638, 3.799, 6.315], [2.546, 6.866, 9.014], [3.883, 5.871, 6.835], [1.753, 7.31, 6.117], [1.149, 6.318, 11.686], [5.714, 1.319, 14.173], [4.917, 1.049, 10.344], [9.83, 2.774, 5.814], [2.514, 5.866, 5.939], [5.71, 3.415, 8.288], [8.736, 3.109, 12.931], [1.314, 1.121, 12.114], [7.04, 8.724, 6.113], [3.804, 1.081, 17.338], [10.09, 6.216, 11.954], [8.46, 1.379, 8.295], [5.216, 4.028, 9.712], [10.114, 1.041, 11.958], [4.424, 7.41, 6.859], [7.447, 7.524, 11.45], [5.634, 8.903, 5.309], [4.79, 6.888, 10.776], [8.91, 2.175, 11.664], [9.16, 6.843, 7.652], [8.917, 5.226, 5.602], [3.457, 1.715, 9.879], [8.154, 8.665, 12.303], [3.354, 1.25, 6.791], [6.888, 8.104, 7.635], [8.142, 7.299, 9.987], [7.098, 3.296, 6.018], [4.581, 2.198, 6.279], [8.854, 0.055, 7.445], [1.683, 2.417, 12.93], [5.375, 1.938, 12.74], [1.863, 7.658, 7.736], [5.939, 7.995, 11.029], [7.612, 5.722, 15.166], [6.035, 1.806, 11.262], [8.114, 7.74, 5.367], [9.426, 1.552, 23.349], [5.6, 2.043, 17.171], [0.237, 5.524, 18.916], [6.617, 1.55, 23.399], [9.427, 5.055, 23.347], [9.196, 6.676, 17.127], [1.687, 3.301, 21.588], [4.182, 8.551, 23.35], [6.673, 6.81, 17.582], [2.562, 4.992, 19.801], [9.186, 6.838, 19.279], [0.221, 10.299, 22.976], [1.901, 1.774, 15.423], [0.497, 10.345, 19.245], [4.177, 1.557, 23.345], [6.91, 3.2, 18.168], [8.054, 1.552, 21.876], [0.272, 8.207, 19.234], [4.218, 6.8, 21.39], [5.818, 2.533, 15.249], [9.433, 8.553, 23.35], [5.658, 5.245, 19.981], [2.746, 8.723, 19.709], [4.174, 5.055, 23.351], [6.616, 5.05, 23.4], [4.212, 3.308, 21.39], [5.691, 3.367, 19.736], [5.471, 6.801, 22.976], [4.021, 10.256, 18.96], [2.806, 5.053, 21.874], [2.318, 3.19, 18.909], [0.226, 5.144, 16.792], [5.435, 6.975, 19.135], [6.937, 3.302, 21.586], [0.224, 6.802, 22.972], [4.264, 3.318, 18.36], [7.954, 8.358, 15.828], [5.541, 1.153, 19.347], [8.082, 1.53, 19.852], [9.463, 3.3, 21.392], [1.918, 6.855, 18.998], [2.834, 0.099, 15.85], [8.054, 5.052, 21.876], [2.031, 4.036, 14.036], [9.466, 10.3, 21.392], [1.367, 5.052, 23.397], [8.246, 5.145, 19.805], [7.303, 10.333, 19.078], [1.367, 1.55, 23.403], [6.623, 8.553, 23.402], [6.94, 10.301, 21.584], [5.466, 3.302, 22.974], [4.504, 0.34, 14.704], [10.369, 8.52, 14.191], [6.942, 6.803, 21.589], [5.474, 10.3, 22.974], [1.69, 10.302, 21.588], [4.217, 10.298, 21.393], [1.674, 3.834, 17.187], [9.467, 6.803, 21.39], [5.607, 9.016, 19.299], [2.809, 8.553, 21.876], [2.803, 1.552, 21.877], [9.298, 10.248, 18.245], [9.464, 3.634, 17.025], [1.693, 6.803, 21.582], [9.665, 0.24, 15.413], [0.217, 3.3, 22.976], [2.702, 1.277, 19.759], [8.059, 8.552, 21.877], [1.374, 8.55, 23.399], [8.025, 8.445, 19.762], [8.902, 10.14, 13.459], [1.508, 10.239, 12.943], [6.655, 0.294, 17.21], [0.399, 1.99, 18.877], [0.354, 4.829, 14.797], [5.496, 5.677, 13.796], [3.39, 7.107, 15.999], [9.031, 3.287, 19.072], [5.254, 7.377, 15.019], [5.954, 9.297, 15.649], [3.8, 6.675, 18.135], [1.407, 6.927, 17.005], [10.591, 1.773, 16.544], [6.951, 0.28, 14.192], [4.029, 9.146, 16.959], [8.98, 5.205, 13.371], [1.273, 10.244, 17.374], [3.505, 5.128, 14.852], [4.328, 6.286, 12.18], [10.079, 8.927, 16.363]]}, "notes_on_the_results": {"known_limit": "Where our DFT code holds a lanthanide's 4f shell in the core, it uses pslibrary's PAW files with an added f projector. That projector was set by agreement with VASP, so a repeat in VASP isn't wholly independent. "}, "run_times": ["melt and quench of 2 cells with the learned potential PET-MAD, 64 runs (164 atoms): 3,044 to 5,144 s each on 4 vCPUs (AMD EPYC).", "r²SCAN relaxation in our DFT code, 128 runs (164 atoms): 127 to 1,263 s each on 16 vCPUs (AMD EPYC, Intel Xeon).", "HSE06 single point in our DFT code, 4 runs (164 atoms): 567 to 900 s each on 16 vCPUs (AMD EPYC)."]}